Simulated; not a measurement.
{"formula": "Sr2RhIrGe2", "space_group": "Ibam", "property": "Mössbauer parameters", "of": {"nucleus": "193Ir"}, "method": {"name": "r²SCAN+rVV10", "program": "dft", "known_error": "These runs use's own PAW data, which differ from the ground state's."}, "notes": ["Spin–orbit coupling is left out, which can move the gradients at and beside Ir. In our tests it moved some heavy elements' by next to nothing, and Bi's in Bi₂Se₃ by over half."], "structure": {"cell": {"a": 5.876, "b": 16.982, "c": 5.874}, "sites": [["Sr", "8j", 0.2492, 0.1539, 0], ["Rh", "4a", 0, 0, 0.25], ["Ir", "4b", 0.5, 0, 0.25], ["Ge", "8j", 0.2494, 0.4218, 0]], "relaxed_in": "r²SCAN+rVV10", "starting_structure": "a calculated one from the Alexandria database"}, "values": {"sites": {"Ir": {"isomer_shift_mm_per_s": -0.37, "quadrupole_splitting_mm_per_s": 0.94, "Vzz_1e21_V_per_m2": 5.8, "asymmetry": 0.54, "Vzz_axis": "along b"}}}, "ground_state": {"method": "r²SCAN+rVV10", "program": "dft", "energy_above_hull_meV_per_atom": 13, "magnetic_order": "none"}, "notes_on_the_results": {"notes": ["The parameters are for atoms at rest. Velocities are for the γ ray of 73 keV. The splitting has the sign of eQVzz, for the ground level's tabulated quadrupole moment Q of +751 mb (Stone, IAEA, INDC(NDS)-0833, 2021).", "By Löwdin's projections in the DFT code, Ir's d orbitals hold 8.06 electrons, and dxy + dx²−y² − (dxz + dyz)/2 − dz² is −0.14, with z along the axis of Vzz. These counts move charge from anions to cations, so they compare only between sites with like neighbours, and to about 0.03 electron. A positive imbalance makes Vzz more positive, but uneven p orbitals, which aren't counted, often outweigh it.", "The isomer shift is against Ir metal, from the density at the nucleus by a straight line that is fitted to the measured shifts of 7 sites. So few sites make the known error itself unsure, and five of them are complex ions, which we calculated in salts of our own choice."]}, "run_times": {"this_property": ["r²SCAN+rVV10 single point with electric field gradients (12 atoms, 768 k-points): 2.6 min on 4 vCPUs (Intel Xeon).", "r²SCAN+rVV10 single point with electric field gradients on a coarser k-mesh as a check (12 atoms, 288 k-points): 68 s on 4 vCPUs (Intel Xeon).", "r²SCAN+rVV10 single point (12 atoms, 288 k-points): 20 s on 16 vCPUs (AMD EPYC).", "Together these used 20 vCPU-minutes."]}}